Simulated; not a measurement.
{"formula": "Cu2ZnSiS4", "space_group": "Pmn2_1", "property": "point defect", "of": {"defect": "Al on Zn's site"}, "method": {"name": "DD-RSH-CAM supercell at one k-point, with the atoms held where r²SCAN left them after a search in PBEsol, and corrected for its size", "program": "VASP 6.6.1, with our DFT code for the band gap and the permittivities, and pydefect 0.10.1 for the correction", "known_error": "Seventeen donors' levels were 0.19 eV from measured ones on average, but the six deeper than 0.1 eV were 0.4 off and the worst 1.7."}, "notes": ["Charges from +1 to −1 were calculated, in a supercell of 64 atoms whose images lie 11.5 Å apart. There, at one mean-value k-point, away from Γ, VASP relaxed eight defect structures with PBEsol, and then, with r²SCAN, the best at each charge that the defect held. A relaxation stops, often at its first step in the second functional, once it is predicted to gain under 4 meV more in the first or 8 meV in the second, and that gain is counted. One that runs out of steps may have up to 50 meV left. The size correction (after Kumagai and Oba) uses a static permittivity of 8.2 to 9.2 by axis.", "Only the nearest neighbours are listed, so longer bonds may be left out.", "The remaining notes are on the crystal's structure and ground state.", "r²SCAN puts Cu's and Ag's filled d levels too high, so such a compound's gap is typically 0.6 to 1.1 eV too narrow, and can close."], "caution": "Some of these results are doubtful; see the notes after them.", "structure": {"cell": {"a": 7.311, "b": 6.41, "c": 6.116}, "sites": [["Cu", "4b", 0.248, 0.1717, 0], ["Zn", "2a", 0, 0.3483, 0.4908], ["Si", "2a", 0, 0.6702, 0.9897], ["S", "2a", 0, 0.3553, 0.8738], ["S", "2a", 0, 0.6804, 0.3405], ["S", "4b", 0.2371, 0.8341, 0.8712]], "relaxed_in": "r²SCAN", "starting_structure": "a measured one from the Crystallography Open Database"}, "values": {"host_band_gap_eV": 3.3, "stable_charges": [1, 0], "further_charges_may_be_stable": true, "transition_levels": [{"charges": "+1/0", "above_valence_band_eV": 2.75, "below_conduction_band_eV": 0.55}]}, "ground_state": {"method": "r²SCAN", "program": "our DFT code", "energy_above_hull_meV_per_atom": 0, "magnetic_order": "none"}, "notes_on_the_results": {"notes": ["VASP then ran DD-RSH-CAM on four of the defect's structures and on the perfect cell, with the atoms held. Those are the states that were stable in r²SCAN or might become so, and the hybrid hasn't tested any other charge. The valence-band top is the perfect cell's highest level, moved by r²SCAN's step from its k-point to the true top, and the gap of 3.3 eV is DD-RSH-CAM's by our DFT code. DD-RSH-CAM's share of exact exchange falls from 100% at short range to 15% at long range, which is the inverse of the crystal's electronic permittivity, and is half way between at 0.4 Å. In our tests DD-RSH-CAM gives Cu₂O its measured gap, but makes those of CuCl, CuBr and CuI 0.5 to 0.8 eV too wide.", "As the Fermi level rises through the gap, the defect's charge goes from +1 to 0. (+1/0) lies 2.75 eV above the valence-band top and 0.55 eV below the conduction-band bottom. No negative state was found to be stable in the gap (but no starting structure put a second electron into the first one's distortion).", "Counting from the valence-band top, the study from r²SCAN's energies, in HSE06's gap of 2.7 eV, has (+1/0) at 2.19 eV. That puts (+1/0) 0.48 eV below HSE06's conduction-band bottom. That study's energy at a charge of 0 isn't plain r²SCAN's, whose self-interaction tends to spread a carrier. The trapped electron's energy is taken from its orbital, as calculated in the same structure without that carrier. Not all of that study's levels are settled.", "At a charge of +1, it has 4 S at 2.26 to 2.30 Å, where Zn had 4 S at 2.32 to 2.37 Å. At a charge of 0, with one unpaired electron and 63% of the atoms' spin on two Si, one Al and one Zn, it has 4 S at 2.26 to 2.31 Å, where Zn had 4 S at 2.32 to 2.37 Å.", "With self-interaction taken out, the study in r²SCAN traps an electron 0.48 eV from the conduction-band bottom, at a charge of 0. Methods can differ by half an eV or more on such a carrier, even on one structure.", "Another form of this crystal is 2 meV per atom lower, so this one may be unstable to a distortion that this supercell can't hold."]}, "run_times": {"this_property": ["Our DFT code, r²SCAN DFPT permittivity and Born charges with their ground state (16 atoms, 54 k-points, 54-point k-mesh for the density and further k-points of its own for the field's response): 36 s on 16 vCPUs (AMD EPYC).", "Our DFT code, RPA@r²SCAN dielectric matrix at one q-point with its ground state (16 atoms, 2 k-points, 1,196 empty bands, 150 eV screening cutoff): 24 s on 16 vCPUs (AMD EPYC).", "Our DFT code, DD-RSH-CAM single point (16 atoms, 36 k-points): 79 s on 16 vCPUs (AMD EPYC).", "Our DFT code, DD-RSH-CAM's screened stand-in single point with band energies (16 atoms, 36 k-points, bands at 1 k-point): 86 s on 16 vCPUs (AMD EPYC).", "Our DFT code, r²SCAN single point (16 atoms, 36 k-points): 14 s on 4 vCPUs (AMD EPYC).", "Our DFT code, HSE06 single point with band energies (16 atoms, 36 k-points, bands at 1 k-point): 91 s on 16 vCPUs (AMD EPYC).", "Our DFT code, r²SCAN single point with band energies (16 atoms, 64 k-points, bands at 4 k-points): 20 s on 4 vCPUs (AMD EPYC).", "Our DFT code, r²SCAN DFPT Γ-point phonons, permittivity and Born charges with their ground state (16 atoms, 54 k-points, 54-point k-mesh for the density and further k-points of its own for the field's response): 68 s on 16 vCPUs (AMD EPYC).", "pydefect, finite-size charge corrections, 12 runs: 1 to 3 s each on 4 vCPUs (AMD EPYC), summing to 26 s.", "Its runs, timed or not, include those on the perfect crystal, and the semilocal search for the defect's structures."]}}